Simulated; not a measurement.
{"formula": "CrCo2Os", "space_group": "Cmcm", "property": "electric field gradients and quadrupole couplings", "method": {"name": "r²SCAN", "program": "dft", "known_error": "These runs use the DFT code's usual PAW data, as the ground state did."}, "notes": ["The gradients are for atoms at rest. Vzz is the tensor's principal value of largest size. A coupling is the size of eQVzz/h, for the isotope's tabulated quadrupole moment Q (Stone, IAEA, INDC(NDS)-0833, 2021).", "Spin–orbit coupling is left out, which can move the gradients at and beside Os. In our tests it moved some heavy elements' by next to nothing, and Bi's in Bi₂Se₃ by over half.", "We haven't compared a gradient at Os with measurement, so the known error doesn't cover it.", "The gradients are those of the magnetic state, whose order, uneven filling of the orbitals or slight distortion can give a site a gradient or an asymmetry that the structure's symmetry forbids. Where it makes a site's atoms differ, the largest is given. An NQR line leaves out the hyperfine field of that order, which would split it.", "The remaining notes are on the crystal's structure and ground state.", "r²SCAN puts the magnetic metals Cr, Fe and Co too low in energy beside many of their compounds, so one that has been made can seem unstable, most of all where that element is among its competing phases.", "r²SCAN can give a metal moments that are too large, or that the real one lacks, and can choose the wrong order."], "caution": "Some of these results are doubtful; see the notes after them.", "values": {"sites": {"Cr": {"Vzz_1e21_V_per_m2": -0.95, "asymmetry": 0.79, "isotope": "53Cr", "quadrupole_coupling_size_MHz": 3.43, "highest_NQR_line_MHz": 1.89}, "Co": {"Vzz_1e21_V_per_m2": 1.11, "asymmetry": 0.58, "isotope": "59Co", "quadrupole_coupling_size_MHz": 11.3, "highest_NQR_line_MHz": 2.34}, "Os": {"Vzz_1e21_V_per_m2": 6.77, "asymmetry": 0.28, "Vzz_axis": "along a (towards a neighbouring Cr)", "isotope": "189Os", "quadrupole_coupling_size_MHz": 141, "highest_NQR_line_MHz": 71.3}}}, "structure": {"cell": {"a": 5.165, "b": 8.951, "c": 4.126}, "sites": [["Cr", "4c", 0, 0.1659, 0.25], ["Co", "8g", 0.2513, 0.9206, 0.25], ["Os", "4c", 0, 0.6654, 0.25]], "relaxed_in": "r²SCAN", "starting_structure": "a calculated one from the Open Quantum Materials Database"}, "ground_state": {"method": "r²SCAN", "program": "dft", "energy_above_hull_meV_per_atom": 112, "magnetic_order": "ferrimagnetic"}, "notes_on_the_results": {"notes": ["By Löwdin's projections in the DFT code, Os's d orbitals hold 7.08 electrons, and dxy + dx²−y² − (dxz + dyz)/2 − dz² is +0.01, with z along the axis of Vzz. These counts move charge from anions to cations, so they compare only between sites with like neighbours, and to about 0.03 electron. A positive imbalance makes Vzz more positive, but uneven p orbitals, which aren't counted, often outweigh it.", "At Cr and Co, a coarser mesh of k-points may change the gradient by up to a quarter, or by 0.04 × 10²¹ V/m² where it is small."]}, "run_times": {"this_property": ["r²SCAN single point with electric field gradients (8 atoms, 4,352 k-points, spin-polarised): 2.0 min on 16 vCPUs (Intel Xeon).", "r²SCAN single point with electric field gradients on a coarser k-mesh as a check (8 atoms, 2,080 k-points, spin-polarised): 47 s on 16 vCPUs (Intel Xeon).", "r²SCAN single point (8 atoms, 1,000 k-points, spin-polarised): 24 s on 16 vCPUs (AMD EPYC).", "Together these used 52 vCPU-minutes."]}}